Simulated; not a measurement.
{"guest": "Ge", "face": "tetragonal WSi₂(112)", "about": "Ge in place of W, from the face inwards. That bears on whether it gathers at the face of a growing film of WSi2, or is buried in it. The face was cut from the crystal with a = 3.23, c = 7.86 Å, with Si outermost. Its outer atoms shift off their symmetric places, in patterns that lie within 0.02 eV a cell of one another.", "method": "Plane-wave PAW DFT in VASP 6.6.1, with its usual datasets at 450 eV. rev-vdW-DF2 made the structures, from the proposals of the learned potential PET-MAD. RPBE, BEEF-vdW and r²SCAN+rVV10 are single points on those, with all lengths scaled to each one's own lattice. The face is an ideal one, in a small cell with no other defect, and energies are electronic unless they say otherwise. The slab is W20Si48, 10.4 Å thick with its lowest 20 atoms held, in a cell of 0.83 nm² by 24 Å. Its k-mesh is 3×2 shifted for structures and 4×4 shifted for energies, which are extrapolated from a Gaussian smearing of 0.2 eV, and have a dipole correction. The slab's runs have no spin, and each state was tested for a magnet from one start in rev-vdW-DF2. Against rev-vdW-DF2's, lengths are +0.5% in RPBE, +0.0% in BEEF-vdW, -0.6% in r²SCAN+rVV10. The guest is counted from solid Ge, and the atom that it replaces from solid W, which needn't be in equilibrium with this compound.", "search": "One W atom was replaced in each of 3 of its planes. At each site, PET-MAD relaxed 32 starts up to 1.5 Å off the site, and DFT the lowest one or two that stayed within 2.4 Å of it and left the other atoms on theirs. Any structure in which whole planes of the film had slid was set aside, even if lower, since these values are for the unfaulted film. The guest may be lower between the atoms, on top of the face, or where a neighbour has filled the site, none of which is sought here, and nor is any barrier.", "known_errors": ["Our check against measurements, mostly quoted ones, had only lone atoms in pure metals, with no halogen and only two on a lattice site. It added the interstitials' zero-point energies. For the deepest H's energy against the enthalpy of solution in the bulk, in 14 cases (H), rev-vdW-DF2 was off by a mean 0.11 eV (24% of their mean size), and by 21% in the changes between them, which met our mark. The first figure is 42% in RPBE, 52% in BEEF-vdW and 23% in r²SCAN+rVV10. For the face's state against the deepest, beside the enthalpy of segregation, in 15 cases (C, S, Si and H), rev-vdW-DF2 was off by a mean 0.29 eV (23% of their mean size), and by 56% in the changes between them, which missed our mark. The first figure is 25% in RPBE, 25% in BEEF-vdW and 30% in r²SCAN+rVV10. Those on a lattice site were off by 0.70 eV (50%) and 0.75 eV (79%), against measurements that we had marked beforehand as weak.", "In random samples, the differences between a case's states and tops moved by a mean 0.01 eV (1% of their mean size) and at most 0.10 eV, in 174 cases, with two more k-points each way in rev-vdW-DF2. Lone atoms' formation energies then moved by a mean 0.01 eV (1% of their mean size) and at most 0.14 eV, in 171 cases. The Bader charges' grid wasn't tested.", "Our DFT code, a second code with its own datasets, differed on the energies between states and tops by a mean 0.02 eV (1% of their mean size) and at most 0.14 eV, in 122 cases, and in r²SCAN+rVV10 by a mean 0.02 eV (1% of their mean size) and at most 0.15 eV, in 122 cases. It didn't repeat the formation energies.", "On lattice sites, a larger slab moved those differences in rev-vdW-DF2 by a mean 0.11 eV (13% of their mean size) and at most 0.53 eV, in 18 cases, and the formation energies by a mean 0.09 eV (5% of their mean size) and at most 0.59 eV, in 20 cases.", "Between the atoms, a larger slab moved those differences in rev-vdW-DF2 by a mean 0.08 eV (4% of their mean size) and at most 0.37 eV, in 9 cases, and the formation energies by a mean 0.05 eV (4% of their mean size) and at most 0.20 eV, in 9 cases.", "With three times the starts, on the same potential, 1 of 119 states and 1 of 15 tops were new or over 0.05 eV lower."], "sites": [{"site_under_the_outermost_atoms_Å": 1.2, "the_guest_lies": "beside or over the vacancy, rather than in it", "formation_energy_eV": {"rev-vdW-DF2": 2.47, "RPBE": 2.58, "BEEF-vdW": 2.66, "r²SCAN+rVV10": 2.98, "range": "0.51 eV, 19% of their mean size", "signs": "agree"}, "energy_over_that_at_5.1_Å_eV": {"rev-vdW-DF2": -1.45, "RPBE": -1.36, "BEEF-vdW": -1.45, "r²SCAN+rVV10": -1.53, "range": "0.17 eV, 12% of their mean size", "signs": "agree"}, "in_rev-vdW-DF2": {"move_off_the_site_Å": 1.39, "height_over_the_clean_face's_outermost_atoms_Å": -0.23, "nearest_neighbours_Å": {"Si": [2.48, 2.6, 2.77, 2.78, 2.8, 2.85]}, "bader_charge_e": 0.0, "largest_move_of_a_film_atom_Å": 1.37, "it_and_its_neighbours_Å": "Ge 0.00 0.00 -0.23; Si -0.38 2.16 0.94; Si 0.01 1.37 -2.44; Si 2.32 0.19 -1.73; Si -2.32 0.16 -1.76; Si -1.99 -1.94 -0.56; Si 2.05 -1.95 -0.54"}}, {"site_under_the_outermost_atoms_Å": 3.1, "the_guest_lies": "in the site", "formation_energy_eV": {"rev-vdW-DF2": 3.23, "RPBE": 3.31, "BEEF-vdW": 3.47, "r²SCAN+rVV10": 3.84, "range": "0.61 eV, 18% of their mean size", "signs": "agree"}, "energy_over_that_at_5.1_Å_eV": {"rev-vdW-DF2": -0.68, "RPBE": -0.63, "BEEF-vdW": -0.64, "r²SCAN+rVV10": -0.67, "range": "0.05 eV, 8% of their mean size", "signs": "agree"}, "in_rev-vdW-DF2": {"move_off_the_site_Å": 0.69, "height_over_the_clean_face's_outermost_atoms_Å": -2.46, "nearest_neighbours_Å": {"Si": [2.59, 2.64, 2.8, 2.8, 2.82, 2.82, 2.88, 2.93, 3.1], "W": [2.78, 2.78]}, "bader_charge_e": 0.0, "largest_move_of_a_film_atom_Å": 1.02, "it_and_its_neighbours_Å": "Ge 0.00 0.00 -2.46; Si 0.00 2.34 -1.35; Si 0.00 -2.50 -1.60; W -2.28 1.00 -1.21; W 2.28 1.00 -1.21; Si 2.47 -1.30 -2.54; Si -2.47 -1.30 -2.54; Si 2.28 0.99 -3.79; Si -2.28 0.99 -3.79; Si -0.01 0.32 0.41; Si 0.00 2.18 -4.41; Si 0.00 -2.36 -4.47"}}, {"site_under_the_outermost_atoms_Å": 5.1, "the_guest_lies": "in the site", "formation_energy_eV": {"rev-vdW-DF2": 3.91, "RPBE": 3.94, "BEEF-vdW": 4.11, "r²SCAN+rVV10": 4.51, "range": "0.60 eV, 15% of their mean size", "signs": "agree"}, "in_rev-vdW-DF2": {"move_off_the_site_Å": 0.23, "height_over_the_clean_face's_outermost_atoms_Å": -4.91, "nearest_neighbours_Å": {"Si": [2.62, 2.64, 2.7, 2.71, 2.72, 2.72, 2.72, 2.74, 2.82, 2.88], "W": [3.04, 3.06]}, "bader_charge_e": -0.02, "largest_move_of_a_film_atom_Å": 0.25, "it_and_its_neighbours_Å": "Ge 0.00 0.00 -4.91; Si 0.01 2.28 -3.62; Si 0.01 -0.07 -2.27; Si 0.01 -2.41 -3.68; Si -2.36 -1.22 -4.39; Si -2.36 1.04 -5.76; Si 2.37 -1.22 -4.39; Si 2.37 1.03 -5.76; Si 0.01 2.24 -6.49; Si 0.01 -0.10 -7.73; Si 0.01 -2.39 -6.51; W -2.25 1.03 -3.13; W 2.26 1.04 -3.13"}}], "doubts": ["Some of these results are doubtful; see the notes after them."], "notes_on_the_results": {"doubts": ["The state at 1.2 Å has one of the film's atoms 1.4 Å off its site, so its energy includes that rearrangement.", "The state at 1.2 Å isn't the lowest that was found. A structure with the guest over 2.4 Å from the site lies 0.73 eV lower, in rev-vdW-DF2 on the structures' mesh, and such structures weren't sought for themselves.", "The state at 3.1 Å isn't the lowest that was found. A structure with one of the film's atoms moved by over 1.5 Å lies 0.13 eV lower, in rev-vdW-DF2 on the structures' mesh, and such structures weren't sought for themselves."]}, "run_times": ["rev-vdW-DF2 single points on a crystal at several volumes in VASP, 3 runs (1 to 3 atoms): 327 to 756 s each on 16 vCPUs (AMD EPYC, Intel Xeon).", "RPBE single points on a crystal at several volumes in VASP, 3 runs (1 to 3 atoms): 21 to 76 s each on 16 vCPUs (AMD EPYC, Intel Xeon).", "BEEF-vdW single points on a crystal at several volumes in VASP, 3 runs (1 to 3 atoms): 228 to 552 s each on 16 vCPUs (AMD EPYC, Intel Xeon).", "r²SCAN+rVV10 single points on a crystal at several volumes in VASP, 3 runs (1 to 3 atoms): 94 to 250 s each on 16 vCPUs (AMD EPYC).", "a search with the learned potential PET-MAD, 4 runs (68 atoms): 62 to 108 s each on 16 vCPUs (AMD EPYC, Intel Xeon).", "rev-vdW-DF2 relaxation of a slab in VASP, with the learned potential PET-MAD choosing the steps, 9 runs (68 atoms): 608 to 2,205 s each on 16 vCPUs (AMD EPYC, Intel Xeon).", "rev-vdW-DF2 single point on a slab in VASP, with Bader's charges by critic2, 5 runs (68 atoms): 533 to 800 s each on 16 vCPUs (AMD EPYC, Intel Xeon).", "RPBE, BEEF-vdW and r²SCAN+rVV10 single points on a slab in VASP, 4 runs (68 atoms): 2,439 to 3,682 s each on 16 vCPUs (AMD EPYC, Intel Xeon).", "rev-vdW-DF2 test for spin in VASP, 4 runs (68 atoms): 626 to 1,153 s each on 16 vCPUs (AMD EPYC, Intel Xeon)."]}